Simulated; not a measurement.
{"material": "Pd₂Ge on H-terminated diamond(001)", "family": "contacts to diamond", "design": {"semiconductor": "diamond", "face": "(001)", "contact": "Pd2Ge", "termination": "H"}, "name": "Pd₂Ge on H-terminated diamond(001)", "semiconductor": "diamond", "semiconductor_face": "(001)", "contact": "Pd2Ge", "contact_structure": "Fe₂P type", "contact_space_group": "P-62m", "spin": "none, so any magnetic order is left out", "terminating_element": "H", "segregated_element": null, "method": "Periodic cells of alternating semiconductor and contact, each with two interfaces and its own orientation of the contact, which takes the strain. The learned potential PET-MAD chose each cell's endings and arrangement. Our DFT code then relaxed all but the semiconductor's middle in r²SCAN (PAW, 480 eV). A barrier joins r²SCAN's Fermi level to the bulk's HSE06 band edges through the electrostatic potential in that middle, with spin–orbit coupling in the valence edge. It and the interface energy are means of the cell's two interfaces. The interface energy is against the bulk semiconductor and the strained contact, whose strain energy is the learned potential's, at the chemical potentials given, which are in the middle of any range that is left free, and against the pure element for any added atoms. That with no reservoir has each cell at the potentials that favour it least, of those that the two crystals allow. A relaxation has settled once its forces are under 0.12 eV/Å and the next step promises under 0.03 eV, or once they are under 0.35 eV/Å and two steps have gained under 0.03 eV.", "check_against_measurements": {"summary": "This method failed its comparison with measurements on such contacts. Against published hole barriers of 38 contacts on bare or terminated diamond, it was 0.62 eV off (root mean square), and 0.31 eV too high on average. The difference between two contacts or terminations was 0.66 eV off, which ties with the 0.67 eV of predicting none. Compounds and interface energies are unchecked. That comparison came before terminated faces were made to keep their order, and a rerun of most of those cases was no better. The calculated gap is 5.30 eV, against a measured 5.47 (as quoted by Baumann and Nemanich, Journal of Applied Physics 83, 2072, 1998). So these values are this method's, and aren't known to be a real contact's.", "properties": {}}, "notes": ["with one cell, the barrier is that of the arrangement found, and another search could give a different one", "every interface is clean and at 0 K; the search lets the outer 3 to 4 Å of each crystal mix, which for a reactive metal can take up most or all of the contact, as that may be only 11 Å thick", "the search is short and can miss the lowest arrangement, and the barriers have no image lowering or band bending", "the k-mesh is shifted to leave out the zone's centre, so states at a band's very edge aren't sampled; a negative barrier means that the Fermi level lies in the band, and its size is rough", "VASP supplied the band edges' small steps from the k-mesh to the true extrema, and the spin–orbit shift", "each face has one terminating atom for each of its outer atoms, and the search favoured arrangements that keep that layer on it under the contact"], "caution": "Some of these results are doubtful; see the notes after them.", "electron_barrier_eV": 4.92, "hole_barrier_eV": 0.38, "hse06_band_gap_eV": 5.3, "interface_energy_J_per_m2": 1.41, "interface_energy_with_no_reservoir_J_per_m2": 1.41, "values_are": "means over the cells", "cells_without_a_result": 0, "barrier_standard_error_eV": 0.14, "barrier_standard_error_is": "from the 0.14 eV by which such a contact's cells usually scatter", "chemical_potentials_against_the_elements_eV": {"C": 0.0, "Pd": -0.4, "Ge": -0.8}, "cells": [{"contact_face": "(10-10)", "contact_strains_percent": [6.5, 1.8], "area_angstrom2": 50.7, "formula": "C176H16Ge20Pd40", "electron_barrier_eV": 4.92, "hole_barrier_eV": 0.38, "interface_energy_J_per_m2": 1.41, "k_mesh": [4, 4, 1], "largest_force_eV_per_angstrom": 0.232, "relaxation_settled": true, "thickest_mixed_layer_angstrom": 0.0, "contact_atoms": 60, "contact_atoms_over_3.6_angstrom_from_the_semiconductors": 60, "structure_from_the_learned_potential": {"lattice_angstrom": [[5.035, 5.035, 0.0], [-5.035, 5.035, 0.0], [1.477, 2.594, 42.438]], "species": ["Pd", "Pd", "Pd", "Pd", "Ge", "Ge", "Pd", "Pd", "Pd", "Pd", "Pd", "Pd", "Ge", "Ge", "H", "H", "H", "H", "H", "H", "H", "H", "C", "C", "C", "C", "C", "C", "C", "C", "C", "C", "C", "C", "C", "C", "C", "C", "C", "C", "C", "C", "C", "C", "C", "C", "C", "C", "C", "C", "C", "C", "C", "C", "C", "C", "C", "C", "C", "C", "C", "C", "C", "C", "C", "C", "C", "C", "C", "C", "C", "C", "C", "C", "C", "C", "C", "C", "C", "C", "C", "C", "C", "C", "C", "C", "C", "C", "C", "C", "C", "C", "C", "C", "C", "C", "C", "C", "C", "C", "C", "C", "C", "C", "C", "C", "C", "C", "C", "C", "C", "C", "C", "C", "C", "C", "C", "C", "C", "C", "C", "C", "C", "C", "C", "C", "C", "C", "C", "C", "C", "C", "C", "C", "C", "C", "C", "C", "C", "C", "C", "C", "C", "C", "C", "C", "C", "C", "C", "C", "C", "C", "C", "C", "C", "C", "C", "C", "C", "C", "C", "C", "C", "C", "C", "C", "C", "C", "C", "C", "C", "C", "C", "C", "C", "C", "C", "C", "C", "C", "C", "C", "C", "C", "C", "C", "C", "C", "C", "C", "C", "C", "C", "C", "C", "C", "C", "C", "H", "H", "H", "H", "H", "H", "H", "H", "Ge", "Ge", "Pd", "Pd", "Pd", "Pd", "Pd", "Pd", "Ge", "Ge", "Pd", "Pd", "Pd", "Pd", "Ge", "Ge", "Pd", "Pd", "Pd", "Pd", "Ge", "Ge", "Pd", "Pd", "Pd", "Pd", "Ge", "Ge", "Pd", "Pd", "Pd", "Pd", "Ge", "Ge", "Pd", "Pd", "Pd", "Pd", "Ge", "Ge", "Pd", "Pd", "Pd", "Pd", "Ge", "Ge"], "cartesian_positions_angstrom": [[1.703, 1.824, -15.801], [-0.604, 4.548, -15.818], [1.418, 6.578, -14.968], [4.353, 4.477, -14.829], [-2.76, 4.792, -14.344], [-0.363, 2.396, -14.34], [1.674, 3.894, -13.766], [-1.263, 6.833, -13.762], [1.046, 1.163, -12.834], [-1.064, 4.098, -12.73], [1.14, 8.344, -12.723], [3.182, 6.301, -12.721], [0.713, 5.87, -12.605], [3.855, 3.981, -12.427], [-1.234, 3.774, -9.843], [1.238, 8.815, -9.831], [1.245, 1.262, -9.84], [-1.228, 1.26, -9.834], [1.233, 3.773, -9.846], [-1.238, 6.29, -9.835], [-1.232, 8.814, -9.822], [1.247, 6.302, -9.822], [-0.803, 3.776, -8.835], [0.814, 8.813, -8.821], [0.813, 1.26, -8.834], [0.812, 3.776, -8.837], [-0.802, 1.26, -8.825], [-0.806, 6.293, -8.83], [0.81, 6.294, -8.82], [-0.801, 8.812, -8.817], [-1.158, 5.032, -8.023], [-3.868, 5.04, -8.017], [-1.157, 2.52, -8.02], [1.167, 2.52, -8.024], [1.164, 5.031, -8.018], [1.172, 7.553, -8.016], [-1.158, 7.552, -8.016], [3.874, 5.037, -8.017], [-2.512, 5.038, -7.21], [2.52, 5.034, -7.21], [-2.516, 7.55, -7.213], [-2.51, 2.519, -7.208], [0.006, 2.515, -7.029], [0.002, 5.032, -7.028], [0.008, 7.548, -7.03], [0.003, -0.003, -7.028], [2.524, 3.774, -6.284], [-2.513, 6.295, -6.28], [2.522, 6.294, -6.282], [-2.518, 3.778, -6.283], [0.005, 1.255, -6.176], [0.002, 8.807, -6.177], [0.005, 6.291, -6.175], [0.003, 3.774, -6.176], [-1.269, 6.294, -5.337], [-1.273, 3.776, -5.341], [3.765, 3.777, -5.336], [-3.758, 6.294, -5.337], [-3.761, 3.775, -5.338], [3.766, 6.3, -5.338], [1.279, 6.293, -5.338], [1.28, 3.778, -5.34], [-1.272, 5.034, -4.449], [3.762, 5.039, -4.45], [1.273, 2.518, -4.449], [-1.272, 7.553, -4.448], [1.273, 7.552, -4.448], [-1.273, 2.522, -4.448], [-3.762, 5.034, -4.449], [1.273, 5.036, -4.448], [0.0, 0.0, -3.561], [0.0, 2.518, -3.561], [-2.518, 2.518, -3.561], [-2.518, 5.036, -3.561], [2.518, 2.518, -3.561], [2.518, 5.036, -3.561], [0.0, 5.036, -3.561], [0.0, 7.553, -3.561], [0.0, 1.259, -2.67], [0.0, 3.777, -2.67], [-2.518, 3.777, -2.67], [-2.518, 6.294, -2.67], [2.518, 3.777, -2.67], [2.518, 6.294, -2.67], [0.0, 6.294, -2.67], [0.0, 8.812, -2.67], [-3.777, 3.777, -1.78], [1.259, 1.259, -1.78], [-1.259, 1.259, -1.78], [-1.259, 3.777, -1.78], [-1.259, 6.294, -1.78], [3.777, 3.777, -1.78], [1.259, 3.777, -1.78], [1.259, 6.294, -1.78], [-3.777, 5.036, -0.89], [1.259, 2.518, -0.89], [-1.259, 2.518, -0.89], [-1.259, 5.036, -0.89], [-1.259, 7.553, -0.89], [3.777, 5.036, -0.89], [1.259, 5.036, -0.89], [1.259, 7.553, -0.89], [-2.518, 2.518, 0.0], [-2.518, 5.036, 0.0], [0.0, 0.0, 0.0], [0.0, 2.518, 0.0], [0.0, 5.036, 0.0], [0.0, 7.553, 0.0], [2.518, 2.518, 0.0], [2.518, 5.036, 0.0], [-2.518, 3.777, 0.89], [-2.518, 6.294, 0.89], [0.0, 1.259, 0.89], [0.0, 3.777, 0.89], [0.0, 6.294, 0.89], [0.0, 8.812, 0.89], [2.518, 3.777, 0.89], [2.518, 6.294, 0.89], [-1.259, 1.259, 1.78], [-1.259, 3.777, 1.78], [-3.777, 3.777, 1.78], [1.259, 1.259, 1.78], [1.259, 3.777, 1.78], [1.259, 6.294, 1.78], [-1.259, 6.294, 1.78], [3.777, 3.777, 1.78], [-1.259, 2.518, 2.67], [-1.259, 5.036, 2.67], [-3.777, 5.036, 2.67], [1.259, 2.518, 2.67], [1.259, 5.036, 2.67], [1.259, 7.553, 2.67], [-1.259, 7.553, 2.67], [3.777, 5.036, 2.67], [0.0, 0.0, 3.561], [0.0, 2.518, 3.561], [-2.518, 2.518, 3.561], [-2.518, 5.036, 3.561], [2.518, 2.518, 3.561], [2.518, 5.036, 3.561], [0.0, 5.036, 3.561], [0.0, 7.553, 3.561], [2.518, 3.777, 4.446], [-2.514, 3.776, 4.443], [-0.002, 1.259, 4.457], [0.001, 6.293, 4.455], [2.517, 6.295, 4.443], [-2.517, 6.292, 4.443], [0.002, 8.812, 4.452], [-0.001, 3.777, 4.459], [3.766, 3.777, 5.334], [-3.761, 6.297, 5.334], [1.274, 3.774, 5.341], [3.759, 6.294, 5.339], [-1.273, 6.3, 5.338], [-3.76, 3.776, 5.336], [-1.275, 3.775, 5.344], [1.274, 6.3, 5.338], [1.276, 2.514, 6.228], [-1.275, 7.559, 6.227], [-1.276, 2.515, 6.228], [1.274, 7.556, 6.23], [-1.276, 5.038, 6.223], [3.756, 5.034, 6.224], [-3.763, 5.038, 6.221], [1.275, 5.038, 6.221], [0.0, 2.517, 7.065], [5.033, 5.039, 7.059], [-0.0, 5.039, 7.059], [-0.002, 7.557, 7.064], [-2.518, 2.522, 7.173], [2.518, 2.519, 7.172], [-2.521, 5.035, 7.164], [2.514, 5.033, 7.168], [-0.004, 6.298, 7.914], [0.0, 1.258, 7.92], [0.0, 3.779, 7.915], [-0.007, 8.818, 7.91], [2.515, 6.292, 8.093], [-2.523, 3.782, 8.1], [2.518, 3.779, 8.098], [-2.522, 6.291, 8.093], [1.16, 6.294, 8.901], [-1.168, 1.264, 8.906], [-1.164, 3.783, 8.904], [1.152, 8.813, 8.904], [-1.17, 6.3, 8.905], [1.164, 1.264, 8.91], [-1.164, 8.811, 8.906], [1.162, 3.781, 8.908], [-0.812, 5.042, 9.712], [4.223, 5.038, 9.71], [0.803, 5.038, 9.717], [0.804, 2.523, 9.719], [0.806, 7.551, 9.714], [-0.811, 7.555, 9.719], [-4.233, 5.039, 9.712], [-0.812, 2.524, 9.712], [-1.243, 5.046, 10.716], [1.236, 2.529, 10.722], [3.796, 5.036, 10.715], [-1.248, 2.523, 10.715], [1.228, 5.03, 10.723], [1.236, 7.553, 10.719], [-3.806, 5.039, 10.717], [-1.242, 7.558, 10.721], [2.794, 4.039, 13.341], [-0.333, 5.941, 13.542], [2.139, 6.373, 13.639], [0.092, 8.42, 13.661], [-2.112, 4.167, 13.679], [0.002, 1.246, 13.763], [-2.308, 6.904, 14.702], [0.626, 3.966, 14.702], [-1.414, 2.457, 15.277], [-3.816, 4.872, 15.28], [3.307, 4.554, 15.741], [0.378, 6.652, 15.894], [-1.652, 4.622, 16.75], [0.652, 1.897, 16.737], [-1.606, 7.44, 17.103], [1.161, 4.669, 17.104], [0.475, 9.076, 17.456], [2.799, 6.752, 17.458], [2.912, 4.152, 18.981], [0.253, 6.527, 18.91], [-0.256, 0.986, 18.934], [-2.577, 3.701, 18.911], [-2.726, 6.268, 18.972], [-0.011, 3.552, 18.974], [0.446, 9.115, 20.362], [2.84, 6.722, 20.362], [-1.364, 7.332, 20.753], [1.056, 4.914, 20.754], [0.626, 1.865, 21.272], [-1.746, 4.53, 21.1], [3.142, 4.382, 22.096], [0.773, 7.048, 22.268], [-3.881, 4.815, 22.616], [-1.461, 2.396, 22.616], [-2.071, 6.598, 23.006], [0.325, 4.203, 23.007], [0.398, 1.636, 24.392], [-2.262, 4.01, 24.458], [2.263, 3.502, 24.441], [-0.055, 6.22, 24.456], [-0.209, 8.786, 24.394], [2.511, 6.067, 24.394], [-2.03, 6.561, 25.913], [0.287, 4.245, 25.914], [-4.124, 4.918, 26.265], [-1.356, 2.155, 26.263]]}, "structure_relaxed_in_r2scan": {"lattice_angstrom": [[5.035, 5.035, 0.0], [-5.035, 5.035, 0.0], [1.459, 2.585, 42.46]], "species": ["Pd", "Pd", "Pd", "Pd", "Ge", "Ge", "Pd", "Pd", "Pd", "Pd", "Pd", "Pd", "Ge", "Ge", "H", "H", "H", "H", "H", "H", "H", "H", "C", "C", "C", "C", "C", "C", "C", "C", "C", "C", "C", "C", "C", "C", "C", "C", "C", "C", "C", "C", "C", "C", "C", "C", "C", "C", "C", "C", "C", "C", "C", "C", "C", "C", "C", "C", "C", "C", "C", "C", "C", "C", "C", "C", "C", "C", "C", "C", "C", "C", "C", "C", "C", "C", "C", "C", "C", "C", "C", "C", "C", "C", "C", "C", "C", "C", "C", "C", "C", "C", "C", "C", "C", "C", "C", "C", "C", "C", "C", "C", "C", "C", "C", "C", "C", "C", "C", "C", "C", "C", "C", "C", "C", "C", "C", "C", "C", "C", "C", "C", "C", "C", "C", "C", "C", "C", "C", "C", "C", "C", "C", "C", "C", "C", "C", "C", "C", "C", "C", "C", "C", "C", "C", "C", "C", "C", "C", "C", "C", "C", "C", "C", "C", "C", "C", "C", "C", "C", "C", "C", "C", "C", "C", "C", "C", "C", "C", "C", "C", "C", "C", "C", "C", "C", "C", "C", "C", "C", "C", "C", "C", "C", "C", "C", "C", "C", "C", "C", "C", "C", "C", "C", "C", "C", "C", "C", "H", "H", "H", "H", "H", "H", "H", "H", "Ge", "Ge", "Pd", "Pd", "Pd", "Pd", "Pd", "Pd", "Ge", "Ge", "Pd", "Pd", "Pd", "Pd", "Ge", "Ge", "Pd", "Pd", "Pd", "Pd", "Ge", "Ge", "Pd", "Pd", "Pd", "Pd", "Ge", "Ge", "Pd", "Pd", "Pd", "Pd", "Ge", "Ge", "Pd", "Pd", "Pd", "Pd", "Ge", "Ge", "Pd", "Pd", "Pd", "Pd", "Ge", "Ge"], "cartesian_positions_angstrom": [[1.741, 1.853, -15.818], [-0.62, 4.532, -15.813], [1.47, 6.622, -14.943], [4.318, 4.436, -14.901], [-2.771, 4.801, -14.304], [-0.346, 2.378, -14.303], [1.653, 3.931, -13.785], [-1.218, 6.805, -13.784], [1.123, 1.234, -12.79], [-1.053, 4.098, -12.722], [1.133, 8.366, -12.665], [3.216, 6.279, -12.669], [0.724, 5.873, -12.602], [3.81, 3.923, -12.547], [-1.234, 3.775, -9.843], [1.236, 8.811, -9.843], [1.234, 1.256, -9.847], [-1.237, 1.262, -9.842], [1.237, 3.775, -9.843], [-1.234, 6.293, -9.836], [-1.243, 8.812, -9.827], [1.25, 6.297, -9.831], [-0.809, 3.776, -8.832], [0.81, 8.811, -8.831], [0.811, 1.259, -8.835], [0.812, 3.776, -8.835], [-0.811, 1.259, -8.831], [-0.808, 6.295, -8.829], [0.813, 6.295, -8.828], [-0.809, 8.812, -8.823], [-1.166, 5.035, -8.021], [-3.868, 5.036, -8.025], [-1.168, 2.518, -8.021], [1.167, 2.518, -8.024], [1.167, 5.034, -8.022], [1.168, 7.553, -8.02], [-1.166, 7.552, -8.018], [3.868, 5.036, -8.019], [-2.518, 5.035, -7.216], [2.517, 5.036, -7.213], [-2.518, 7.553, -7.215], [-2.518, 2.518, -7.214], [0.001, 2.518, -7.033], [0.001, 5.035, -7.031], [0.001, 7.553, -7.03], [0.002, 0.0, -7.032], [2.517, 3.776, -6.285], [-2.518, 6.294, -6.286], [2.518, 6.295, -6.285], [-2.518, 3.777, -6.286], [-0.001, 1.259, -6.18], [0.0, 8.812, -6.179], [-0.0, 6.294, -6.179], [-0.0, 3.776, -6.18], [-1.273, 6.293, -5.338], [-1.272, 3.777, -5.339], [3.762, 3.777, -5.339], [-3.763, 6.295, -5.339], [-3.763, 3.777, -5.339], [3.762, 6.295, -5.339], [1.273, 6.296, -5.339], [1.272, 3.777, -5.34], [-1.273, 5.035, -4.449], [3.763, 5.036, -4.45], [1.273, 2.519, -4.45], [-1.273, 7.553, -4.45], [1.273, 7.554, -4.449], [-1.273, 2.518, -4.45], [-3.762, 5.036, -4.45], [1.273, 5.036, -4.45], [0.0, 0.0, -3.561], [0.0, 2.518, -3.561], [-2.518, 2.518, -3.561], [-2.518, 5.036, -3.561], [2.518, 2.518, -3.561], [2.518, 5.036, -3.561], [0.0, 5.036, -3.561], [0.0, 7.553, -3.561], [0.0, 1.259, -2.67], [0.0, 3.777, -2.67], [-2.518, 3.777, -2.67], [-2.518, 6.294, -2.67], [2.518, 3.777, -2.67], [2.518, 6.294, -2.67], [0.0, 6.294, -2.67], [0.0, 8.812, -2.67], [-3.777, 3.777, -1.78], [1.259, 1.259, -1.78], [-1.259, 1.259, -1.78], [-1.259, 3.777, -1.78], [-1.259, 6.294, -1.78], [3.777, 3.777, -1.78], [1.259, 3.777, -1.78], [1.259, 6.294, -1.78], [-3.777, 5.036, -0.89], [1.259, 2.518, -0.89], [-1.259, 2.518, -0.89], [-1.259, 5.036, -0.89], [-1.259, 7.553, -0.89], [3.777, 5.036, -0.89], [1.259, 5.036, -0.89], [1.259, 7.553, -0.89], [-2.518, 2.518, 0.0], [-2.518, 5.036, 0.0], [0.0, 0.0, 0.0], [0.0, 2.518, 0.0], [0.0, 5.036, 0.0], [0.0, 7.553, 0.0], [2.518, 2.518, 0.0], [2.518, 5.036, 0.0], [-2.518, 3.777, 0.89], [-2.518, 6.294, 0.89], [0.0, 1.259, 0.89], [0.0, 3.777, 0.89], [0.0, 6.294, 0.89], [0.0, 8.812, 0.89], [2.518, 3.777, 0.89], [2.518, 6.294, 0.89], [-1.259, 1.259, 1.78], [-1.259, 3.777, 1.78], [-3.777, 3.777, 1.78], [1.259, 1.259, 1.78], [1.259, 3.777, 1.78], [1.259, 6.294, 1.78], [-1.259, 6.294, 1.78], [3.777, 3.777, 1.78], [-1.259, 2.518, 2.67], [-1.259, 5.036, 2.67], [-3.777, 5.036, 2.67], [1.259, 2.518, 2.67], [1.259, 5.036, 2.67], [1.259, 7.553, 2.67], [-1.259, 7.553, 2.67], [3.777, 5.036, 2.67], [0.0, 0.0, 3.561], [0.0, 2.518, 3.561], [-2.518, 2.518, 3.561], [-2.518, 5.036, 3.561], [2.518, 2.518, 3.561], [2.518, 5.036, 3.561], [0.0, 5.036, 3.561], [0.0, 7.553, 3.561], [2.518, 3.776, 4.446], [-2.521, 3.777, 4.445], [-0.0, 1.259, 4.457], [-0.0, 6.294, 4.458], [2.517, 6.294, 4.446], [-2.517, 6.295, 4.446], [-0.0, 8.812, 4.461], [0.0, 3.777, 4.458], [3.76, 3.777, 5.343], [-3.762, 6.294, 5.341], [1.274, 3.776, 5.342], [3.762, 6.294, 5.341], [-1.275, 6.295, 5.341], [-3.761, 3.777, 5.343], [-1.276, 3.777, 5.341], [1.274, 6.295, 5.343], [1.275, 2.518, 6.232], [-1.276, 7.553, 6.231], [-1.275, 2.516, 6.231], [1.274, 7.554, 6.232], [-1.274, 5.038, 6.23], [3.76, 5.036, 6.231], [-3.762, 5.035, 6.232], [1.275, 5.035, 6.232], [-0.001, 2.518, 7.072], [5.034, 5.036, 7.07], [-0.001, 5.034, 7.07], [-0.001, 7.554, 7.07], [-2.519, 2.518, 7.179], [2.518, 2.518, 7.18], [-2.517, 5.037, 7.178], [2.518, 5.036, 7.18], [0.0, 6.295, 7.923], [0.001, 1.258, 7.924], [0.003, 3.777, 7.924], [-0.001, 8.813, 7.922], [2.516, 6.294, 8.106], [-2.52, 3.778, 8.107], [2.515, 3.777, 8.105], [-2.519, 6.295, 8.107], [1.167, 6.294, 8.914], [-1.168, 1.259, 8.91], [-1.167, 3.778, 8.911], [1.166, 8.811, 8.915], [-1.168, 6.294, 8.91], [1.166, 1.26, 8.916], [-1.17, 8.81, 8.91], [1.167, 3.778, 8.914], [-0.808, 5.036, 9.719], [4.226, 5.035, 9.717], [0.812, 5.036, 9.726], [0.814, 2.52, 9.73], [0.811, 7.552, 9.724], [-0.81, 7.552, 9.721], [-4.224, 5.035, 9.725], [-0.809, 2.518, 9.721], [-1.238, 5.027, 10.725], [1.239, 2.514, 10.739], [3.802, 5.04, 10.725], [-1.236, 2.52, 10.729], [1.238, 5.045, 10.734], [1.24, 7.556, 10.733], [-3.798, 5.028, 10.734], [-1.239, 7.551, 10.726], [2.735, 3.976, 13.458], [-0.339, 5.939, 13.519], [2.154, 6.34, 13.594], [0.064, 8.434, 13.592], [-2.114, 4.163, 13.655], [0.061, 1.305, 13.715], [-2.279, 6.868, 14.71], [0.589, 3.999, 14.71], [-1.409, 2.439, 15.23], [-3.838, 4.869, 15.228], [3.26, 4.504, 15.81], [0.41, 6.688, 15.864], [-1.683, 4.596, 16.734], [0.681, 1.921, 16.742], [-1.589, 7.38, 17.1], [1.101, 4.69, 17.1], [0.489, 9.112, 17.422], [2.834, 6.768, 17.424], [2.892, 4.134, 18.936], [0.281, 6.56, 18.899], [-0.251, 0.991, 18.93], [-2.603, 3.676, 18.912], [-2.701, 6.257, 18.978], [-0.021, 3.576, 18.977], [0.438, 9.134, 20.384], [2.856, 6.716, 20.383], [-1.345, 7.327, 20.755], [1.05, 4.933, 20.755], [0.598, 1.84, 21.275], [-1.74, 4.537, 21.085], [3.113, 4.355, 22.103], [0.778, 7.056, 22.296], [-3.862, 4.812, 22.626], [-1.466, 2.415, 22.626], [-2.079, 6.616, 22.999], [0.339, 4.199, 22.999], [0.375, 1.618, 24.442], [-2.235, 4.042, 24.481], [2.266, 3.507, 24.454], [-0.082, 6.196, 24.47], [-0.185, 8.777, 24.402], [2.499, 6.092, 24.403], [-2.024, 6.594, 25.962], [0.319, 4.255, 25.961], [-4.106, 4.86, 26.281], [-1.418, 2.173, 26.28]]}}], "notes_on_the_results": {"notes": ["at hole barriers under 0.59 eV the Fermi level is inside r²SCAN's own valence band, whose holes may hold the barrier up"]}, "run_times": ["structure search with the learned potential PET-MAD, 2 runs (202 to 252 atoms): 1,229 to 1,520 s each on 16 vCPUs (AMD EPYC, Intel Xeon).", "r²SCAN relaxation in our DFT code (252 atoms): 1,469 s on 16 vCPUs (Intel Xeon).", "r²SCAN single point in our DFT code (252 atoms): 2,380 s on 16 vCPUs (Intel Xeon)."]}